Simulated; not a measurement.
{"formula": "BaCuAsS4", "space_group": "I-4", "property": "spin–orbit splittings at the band edges", "method": {"name": "r²SCAN with spin–orbit coupling", "program": "dft", "known_error": "In our tests on 11 semiconductors with no atom heavier than tellurium, r²SCAN's split-off energies were typically 5% under the measured ones (in Carrier and Wei, arXiv:cond-mat/0403409), while its gaps are usually too narrow, and its spin splittings have had only one test against measurement (Sakano et al., arXiv:1205.3005)."}, "notes": ["The bands, and so the gap, were made self-consistent with spin–orbit coupling, with no atom moved.", "The remaining notes are on the crystal's structure and ground state.", "r²SCAN+rVV10 puts Cu's and Ag's filled d levels too high, so such a compound's gap is typically 0.6 to 1.1 eV too narrow, and can close."], "values": {"r²SCAN_gap_without_the_coupling_eV": 1.28, "r²SCAN_gap_with_the_coupling_eV": 1.28, "valence_top_at": "Γ", "conduction_bottom_at": "Γ", "valence_spin_splitting_meV": 0, "valence_spin_splitting_coefficient_α_eV_Å": "under 0.05", "conduction_spin_splitting_meV": 0, "conduction_spin_splitting_coefficient_α_eV_Å": "under 0.05"}, "structure": {"cell": {"a": 6.86, "c": 7.837}, "sites": [["Ba", "2a", 0, 0, 0], ["Cu", "2b", 0, 0, 0.5], ["As", "2c", 0, 0.5, 0.25], ["S", "8g", 0.1514, 0.2479, 0.3664]], "relaxed_in": "r²SCAN+rVV10", "starting_structure": "a calculated one from the Alexandria database"}, "ground_state": {"method": "r²SCAN+rVV10", "program": "dft", "energy_above_hull_meV_per_atom": 115, "magnetic_order": "none"}, "notes_on_the_results": {"notes": ["Without the coupling, neither edge is a threefold level that lies clear of the other bands, so no split-off energy is given.", "Spins at the valence edge: the band's two branches lie within 1 meV of each other. Near Γ they have no splitting that is linear in k, or one with a coefficient under 0.05 eV Å. The fit gives about 0.019, which is too small to be resolved here.", "Spins at the conduction edge: the band's two branches lie within 1 meV of each other. Near Γ they have no splitting that is linear in k, or one with a coefficient under 0.05 eV Å. The fit gives about 0.010, which is too small to be resolved here."]}, "run_times": {"this_property": ["r²SCAN single point, 2 runs (7 atoms): 8 s (4×4×4 k-mesh) and 9 s (192 k-points) on 4 vCPUs (AMD EPYC).", "r²SCAN single point with band energies, 2 runs (7 atoms, 4×4×4 k-mesh): 7 s (bands at 3 k-points) and 14 s (bands at 54 k-points) on 4 vCPUs (AMD EPYC).", "r²SCAN+SOC single point with band energies (7 atoms, 4×4×4 k-mesh, with a search for the band edges over many further k-points): 38 s on 16 vCPUs (Intel Xeon).", "Together these used 13 vCPU-minutes."]}}